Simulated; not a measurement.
{"formula": "MgAu5Ge", "space_group": "P4/mmm", "property": "optical response and colour of a metal", "method": {"name": "r²SCAN", "program": "dft", "known_error": "In our tests on 21 metals, its reflectance near 633 nm missed the measured one by 4 percentage points in the median, but by 19 to 28 in copper, TiN and AuAl₂, and in an earlier test by 38 in VN."}, "notes": ["The spectrum is that of independent particles, without local fields or spin–orbit coupling. The free electrons' damping isn't calculated, but taken as 0.1 eV. The transitions between bands are smeared by 0.1 eV, and their lifetimes, which would smooth peaks and dips, are left out.", "A reflectance is a flat surface's at normal incidence, and the colour is that of its mirror reflection in daylight. They and ε are means over polarisations. The film is free-standing and has that mean ε, and the sunlight is AM1.5G. The sphere is far smaller than the wavelength, and a value for a range is a mean over photon energy.", "r²SCAN puts the filled d bands of Au too high, so any transitions from them begin too low, in a true metal by some tenths of an eV.", "The lowest plasmon is taken as the first energy at which ε₁ rises through zero with an ε₂ under 2, or under 5 if that zero is sharp."], "values": {"unscreened_plasma_energy_of_free_electrons_eV": 7.69, "least_unscreened_plasma_energy_over_polarisations_eV": 7.36, "polarisation_of_plasmon_and_onset": "none, as they are those of the mean ε", "lowest_plasmon_eV": null, "interband_onset_eV": null, "reflectance_percent": {"450 nm": 63, "550 nm": 75, "633 nm": 80, "650 nm": 81}, "permittivity_at_633_nm": {"ε1": -19, "ε2": 12}, "interband_ε2": {"0.5 eV": 55, "0.75 eV": 33, "1 eV": 28, "1.25 eV": 29, "1.5 eV": 23, "2 eV": 11, "3 eV": 7.7, "5 eV": 4.3}, "plasmonic_quality_−ε1/ε2_at_633_nm": 1.6, "colour_CIELAB": {"L*": 89, "a*": 0, "b*": 10, "C*": 10}, "sunlight_absorbed_by_an_opaque_piece_percent": 21, "daylight_through_a_10_nm_film_percent": 31, "width_of_hyperbolic_range_eV": 0.0, "absorption_of_a_small_sphere_in_water_um2_per_um3": {"400 to 700 nm": 20, "700 to 1350 nm": 2.4}, "mean_interband_ε2_from_800_to_2500_nm": 31}, "structure": {"cell": {"a": 4.216, "c": 7.163}, "sites": [["Mg", "1a", 0, 0, 0], ["Au", "1c", 0.5, 0.5, 0], ["Au", "4i", 0, 0.5, 0.2753], ["Ge", "1d", 0.5, 0.5, 0.5]], "relaxed_in": "r²SCAN", "starting_structure": "a calculated one, made by putting other elements into a structure from the Materials Project or the Crystallography Open Database and relaxing it with the learned potential PET-OMat"}, "ground_state": {"method": "r²SCAN", "program": "dft", "energy_above_hull_meV_per_atom": 62, "magnetic_order": "none"}, "notes_on_the_results": {"notes": ["The free electrons' plasma energy is 7.69 eV (7.8 across c and 7.4 along c). The mean ε₁ first rises through zero at 8.48 eV, but with an ε₂ of 2.6 that is too damped to count as a plasmon. With such a loss a zero counts only if its width is under a fifth of its energy, and this one's width is 6.08 eV. The mean ε has no plasmon up to 22 eV.", "The mean ε₂ of the transitions between bands is already over 1 at 0.3 eV, the lowest energy that is looked at, so no onset is given.", "At 633 nm, depending on the polarisation, it reflects 79% across c and 82% along c, a contrast of 3 points.", "The absorption of a small sphere of it in water has no strong, clear peak between 0.5 and 5 eV, but rises to 103 μm² per μm³ by 5 eV. The sphere's plasmon needs ε₁ near −3.5 and a small ε₂."]}, "run_times": {"this_property": ["r²SCAN single point with independent-particle optics (7 atoms, 486 k-points, 100 bands, k·p interpolation between the k-points): 60 s on 4 vCPUs (AMD EPYC)."]}}